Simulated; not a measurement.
{"formula": "AsF3", "space_group": "Pna2_1", "property": "band gap", "method": {"name": "HSE06, without phonons or spin–orbit coupling, but for the values that name the coupling", "program": "dft", "known_error": "In our tests on crystals of molecules or rare-gas atoms, HSE06's gap was 2 to 4.6 eV narrower than our G₀W₀'s and 3.8 narrower than one measured band gap, though 0.3 above one edge of absorption."}, "notes": ["HSE06's band edges were sought on its k-mesh, at points where the ground state's bands lie at or near their edges, and where its own levels pointed to a narrower gap. So a place that symmetry doesn't fix is usually taken from those bands, and is only rough.", "Coordinates of k are in the reciprocal axes of the conventional cell."], "values": {"band_gap_eV": 6.71, "gap_type": "indirect", "valence_top_at": "Γ", "conduction_bottom_at": "near k = (0.5, 0.5, 0.43)", "least_direct_gap_eV": 6.84, "least_direct_gap_at": "Γ", "band_gap_with_spin_orbit_eV": 6.7}, "structure": {"cell": {"a": 6.732, "b": 5.005, "c": 7.13}, "sites": [["As", "4a", 0.2067, 0.0428, 0], ["F", "4a", 0.0605, 0.4093, 0.4472], ["F", "4a", 0.1882, 0.8223, 0.6103], ["F", "4a", 0.1881, 0.8727, 0.2136]], "relaxed_in": "r²SCAN+rVV10", "starting_structure": "a calculated one from the Materials Project"}, "ground_state": {"method": "r²SCAN+rVV10", "program": "dft", "energy_above_hull_meV_per_atom": 0, "band_gap_eV": 5.72, "magnetic_order": "none"}, "notes_on_the_results": {"notes": ["The gap with spin–orbit coupling is HSE06's, less the 0.01 eV that the coupling takes from the gap in r²SCAN on this structure."]}, "run_times": {"this_property": ["HSE06 single point with band energies (16 atoms, 36 k-points, bands at 6 k-points): 25 s on 16 vCPUs (AMD EPYC).", "r²SCAN single point, 2 runs (16 atoms): 11 s (48 k-points) and 23 s (160 k-points) on 4 vCPUs (AMD EPYC).", "r²SCAN single point with band energies (16 atoms, 48 k-points, bands at 79 k-points): 10 s on 16 vCPUs (AMD EPYC).", "r²SCAN single point with band energies, 2 runs (16 atoms, 48 k-points, bands at 8 k-points): 13 to 15 s each on 4 vCPUs (AMD EPYC).", "r²SCAN+SOC single point with band energies (16 atoms, 48 k-points, with a search for the band edges over many further k-points): 46 s on 16 vCPUs (AMD EPYC).", "Together these used 26 vCPU-minutes.", "Of these, the runs added for a study of the band edges with spin–orbit coupling (methods run: r²SCAN, r²SCAN+SOC) used 19 vCPU-minutes.", "A calculation may also rest on runs that weren't added for it."]}}